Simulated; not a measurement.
{"material": "amorphous SiO₂/largely crystalline HfO₂ with an oxide layer of 50% La and 50% Y", "family": "dipole layers between amorphous silica and largely crystalline hafnia", "design": {"dopant": "Y", "codopant": "La", "share": 50}, "added_cations_1e14_per_cm2": {"La": 3.63, "Y": 3.63}, "method": "Learned potentials made this structure. NEP89 quenched the two films, and PET-MAD relaxed them, and then, with every mass set to 25 u, melted the middle of the stack at 5000 K, held it at 3200 K for 4.5 ps, cooled it to 1400 K in 9 ps and then to 100 K, and relaxed it. r²SCAN at 500 eV (PAW, Γ point, dipole correction) then relaxed it for up to 12 steps, towards 0.12 eV/Å. Atoms tagged 0 stayed where the potentials put them, and those tagged 2 moved as one body. The undoped stacks' and crystalline oxides' values were calculated beforehand in the DFT code, with the same PAW files. A threshold shift is the vacuum step of a blank, which is the same stack with a layer of HfO₂, less this stack's.", "check_against_measurements": "This method missed its check: for six elements, differences between mean shifts were 0.32 V off, where 0.25 was allowed and predicting no change gives 0.44. That supports a large change's direction, and not its size. The other quantities are unchecked. Measured with Y alone, in other stacks: −0.14 V for 0.1 nm of its oxide, and −0.22 V for 0.7 nm (Zheng et al., IEEE Transactions on Electron Devices, 2022).", "limits": "There is no silicon channel, gate metal or fixed charge, and the layer was put at the interface by hand. The potentials have no explicit long-range electrostatics. PET-MAD's energies favour large dipoles more than r²SCAN's do, so it probably exaggerates differences between layers. The slab's free faces can set its gap. The melt's height is fixed by an assumed volume for each oxide, which the added thickness mostly repeats.", "note": "This is one small glass. Its step scatters from glass to glass by 0.6 to 1.2 V, depending on the layer, so only the mean of many is a prediction. A state's shares are as the DFT code divides it among the atoms, and another division would give other shares.", "zero_of_the_shifts": "The blank only adds HfO₂ to HfO₂, which should shift nothing, yet its vacuum step lies 0.26 ± 0.05 V from that of the stack with no layer, for an unknown cause. So the zero of these shifts is unsure by about that much, and those from the blank were mostly more negative than the measured ones.", "threshold_shift_of_all_cells_V": {"mean": -0.47, "standard_error": 0.073, "cells": 127, "mean_from_the_stack_with_no_layer": -0.209}, "r2SCAN": {"vacuum_step_hafnia_less_silica_eV": -1.309, "slab_gap_eV": 4.266, "highest_filled_state_shares": {"O": 0.92, "Si": 0.01, "Hf": 0.01, "Y": 0.01, "La": 0.04}, "lowest_empty_state_shares": {"O": 0.4, "Si": 0.0, "Hf": 0.49, "Y": 0.0, "La": 0.1}, "threshold_shift_V": -0.532, "largest_force_left_eV_per_angstrom": 0.24, "dopants": {"La": {"effective_coordination_number": 5.85, "oxygen_bond_angstrom": 2.461, "share_of_its_oxygens_on_Si": 0.2, "share_of_its_oxygens_on_Hf": 0.76}, "Y": {"effective_coordination_number": 5.64, "oxygen_bond_angstrom": 2.29, "share_of_its_oxygens_on_Si": 0.3, "share_of_its_oxygens_on_Hf": 0.74}}, "Si_O_Si_bridges": 43, "oxygens_on_one_Si": 10, "O_O_bonds": 0}, "structure_from_the_learned_potentials": {"cell_angstrom": [10.5, 10.5, 30.0], "elements": "O Si O Si O O Si Si O Si O Si O O O O Si O O O O Si Si O O O Si O O O O O Si O O O O Si O O O O Si O O Si Si Si O O O Si O O Si O O O O O O Si Si O O O O O Si Si Si Si O Hf O O Hf O O O Hf Hf O O O Hf O Hf O Hf O O Hf O O O O Hf O O O O O Hf Hf O O Hf Hf O O Hf Hf O Hf O O Hf O O O O O O O O Hf O Hf O Hf O O O O O O Hf O O O Hf Hf Hf O O O O O Y La La O La O O Y Y O Y O O O La", "tags": "00111000011111000101011110011001010101110110101111110011011000000000001111222222211212111121222212111111212122222222212111122221112212121111211111111111111111111111", "positions_angstrom": [[10.264, 2.8, 5.745], [2.263, 7.018, 7.289], [3.838, 6.769, 11.307], [6.664, 10.437, 15.431], [8.651, 1.43, 12.488], [3.798, 2.827, 8.534], [10.419, 5.594, 7.784], [8.931, 3.667, 6.253], [3.517, 6.931, 6.286], [7.12, 0.974, 12.568], [4.315, 0.795, 10.317], [3.949, 2.341, 10.044], [9.195, 3.841, 13.236], [5.194, 8.82, 10.644], [2.628, 7.058, 8.869], [5.298, 7.05, 8.11], [6.586, 6.3, 8.702], [6.521, 1.376, 16.227], [7.691, 7.498, 8.767], [8.608, 6.496, 10.98], [1.378, 5.684, 7.106], [2.115, 1.927, 14.48], [4.899, 7.861, 11.905], [9.137, 2.765, 10.358], [0.833, 0.225, 11.196], [4.754, 1.205, 6.592], [3.985, 2.627, 6.93], [6.757, 0.318, 11.126], [2.446, 1.122, 13.054], [5.816, 10.239, 8.563], [1.142, 0.468, 6.375], [6.32, 7.139, 12.329], [9.658, 3.0, 8.815], [4.23, 8.551, 13.155], [2.437, 2.69, 6.381], [4.461, 4.298, 13.091], [10.167, 6.987, 8.561], [7.12, 6.017, 11.475], [5.071, 3.286, 10.702], [7.728, 9.555, 16.249], [7.506, 3.908, 5.467], [1.772, 8.396, 10.873], [5.568, 10.288, 10.16], [3.308, 9.922, 7.685], [0.507, 2.579, 12.163], [5.055, 7.336, 6.522], [0.699, 9.425, 10.256], [9.053, 7.44, 9.682], [6.274, 5.725, 10.139], [5.137, 9.875, 15.552], [9.679, 8.809, 10.284], [5.591, 3.62, 12.185], [1.452, 8.335, 6.781], [1.031, 9.946, 8.781], [2.402, 6.924, 10.485], [2.502, 2.432, 10.726], [5.306, 8.948, 6.299], [1.551, 5.793, 11.204], [6.914, 4.606, 12.256], [5.923, 6.235, 5.657], [10.247, 4.506, 8.967], [1.723, 9.815, 7.36], [6.281, 4.722, 6.228], [6.855, 5.044, 7.718], [4.933, 3.802, 6.3], [8.547, 2.899, 7.636], [9.44, 5.187, 6.563], [0.447, 2.175, 8.23], [0.943, 2.064, 6.66], [4.836, 10.209, 7.257], [1.596, 1.535, 11.691], [9.417, 2.79, 12.024], [7.831, 4.125, 16.641], [2.21, 9.121, 20.464], [0.55, 6.472, 24.47], [0.545, 8.914, 24.531], [9.3, 2.526, 24.108], [2.296, 6.521, 22.511], [4.045, 6.471, 24.468], [2.297, 1.273, 22.527], [2.296, 7.767, 24.1], [6.766, 3.127, 18.141], [5.97, 6.612, 16.303], [9.296, 9.246, 22.718], [2.846, 1.865, 17.944], [5.799, 2.526, 24.109], [3.922, 10.452, 20.914], [5.748, 0.282, 20.123], [0.494, 10.243, 20.98], [2.236, 6.068, 19.936], [5.794, 6.525, 22.51], [0.509, 9.191, 16.765], [0.549, 5.108, 22.993], [2.297, 3.991, 22.711], [7.548, 8.914, 24.533], [0.547, 3.67, 24.527], [7.649, 0.052, 20.782], [9.297, 7.769, 24.101], [0.554, 2.314, 20.278], [3.952, 5.039, 20.779], [6.078, 7.477, 18.97], [9.423, 5.431, 18.806], [0.605, 5.24, 15.944], [9.47, 6.656, 20.398], [4.047, 10.36, 23.009], [3.616, 7.605, 20.099], [9.3, 6.521, 22.514], [4.477, 1.074, 16.855], [7.548, 10.362, 23.011], [5.799, 3.996, 22.714], [7.548, 1.228, 24.486], [2.298, 2.523, 24.109], [0.547, 10.36, 23.01], [9.301, 3.992, 22.709], [7.55, 5.108, 22.99], [0.55, 1.226, 24.486], [4.045, 8.912, 24.529], [1.267, 0.562, 17.346], [4.048, 1.226, 24.484], [1.882, 7.648, 14.75], [5.275, 10.227, 18.305], [1.977, 4.259, 18.933], [3.538, 2.014, 15.235], [5.798, 9.25, 22.721], [7.551, 3.67, 24.524], [5.798, 1.277, 22.527], [5.796, 7.768, 24.1], [0.86, 7.603, 20.234], [9.16, 9.1, 17.507], [9.875, 0.294, 18.43], [4.047, 5.107, 22.992], [2.296, 9.246, 22.718], [5.564, 2.112, 19.581], [9.298, 1.272, 22.528], [0.486, 5.162, 20.836], [7.545, 6.473, 24.464], [2.106, 10.066, 18.868], [9.487, 0.969, 20.31], [1.102, 0.92, 15.236], [2.252, 6.73, 17.902], [4.046, 3.669, 24.525], [10.386, 3.691, 18.994], [5.704, 6.167, 20.338], [0.925, 7.14, 16.42], [9.38, 7.264, 16.62], [6.3, 4.833, 18.914], [8.576, 2.61, 19.258], [7.014, 10.495, 13.842], [3.52, 5.285, 15.485], [2.51, 3.915, 16.768], [2.367, 5.49, 13.4], [5.62, 4.633, 15.236], [8.712, 8.034, 19.137], [2.938, 2.468, 20.306], [6.129, 2.24, 12.872], [7.604, 5.783, 20.926], [2.895, 9.55, 14.419], [9.796, 3.679, 15.353], [0.348, 2.757, 17.241], [7.634, 6.295, 17.637], [4.979, 3.215, 17.113], [2.984, 10.12, 16.529], [1.515, 3.407, 14.484], [4.478, 8.068, 17.407]]}, "structure_after_r2SCAN": {"cell_angstrom": [10.5, 10.5, 30.0], "elements": "O Si O Si O O Si Si O Si O Si O O O O Si O O O O Si Si O O O Si O O O O O Si O O O O Si O O O O Si O O Si Si Si O O O Si O O Si O O O O O O Si Si O O O O O Si Si Si Si O Hf O O Hf O O O Hf Hf O O O Hf O Hf O Hf O O Hf O O O O Hf O O O O O Hf Hf O O Hf Hf O O Hf Hf O Hf O O Hf O O O O O O O O Hf O Hf O Hf O O O O O O Hf O O O Hf Hf Hf O O O O O Y La La O La O O Y Y O Y O O O La", "tags": "00111000011111000101011110011001010101110110101111110011011000000000001111222222211212111121222212111111212122222222212111122221112212121111211111111111111111111111", "positions_angstrom": [[10.264, 2.8, 5.745], [2.263, 7.018, 7.289], [3.796, 6.862, 11.358], [6.702, 10.39, 15.461], [8.579, 1.569, 12.532], [3.798, 2.827, 8.534], [10.419, 5.594, 7.784], [8.931, 3.667, 6.253], [3.517, 6.931, 6.286], [7.072, 1.026, 12.598], [4.263, 0.736, 10.303], [3.888, 2.284, 10.026], [9.215, 4.011, 13.106], [5.31, 8.773, 10.587], [2.628, 7.058, 8.869], [5.298, 7.05, 8.11], [6.586, 6.3, 8.702], [6.582, 1.283, 16.366], [7.691, 7.498, 8.767], [8.577, 6.461, 10.971], [1.378, 5.684, 7.106], [2.242, 1.815, 14.431], [4.936, 7.905, 11.893], [9.134, 2.762, 10.345], [0.674, 0.268, 11.157], [4.754, 1.205, 6.592], [3.985, 2.627, 6.93], [6.718, 0.363, 11.153], [2.419, 1.086, 12.946], [5.816, 10.239, 8.563], [1.142, 0.468, 6.375], [6.293, 7.085, 12.358], [9.658, 3.0, 8.815], [4.373, 8.748, 13.088], [2.437, 2.69, 6.381], [4.35, 4.281, 13.022], [10.167, 6.987, 8.561], [7.087, 5.981, 11.472], [5.019, 3.22, 10.683], [7.808, 9.493, 16.18], [7.506, 3.908, 5.467], [1.751, 8.45, 10.861], [5.567, 10.286, 10.16], [3.308, 9.922, 7.685], [0.482, 2.596, 12.211], [5.055, 7.336, 6.522], [0.647, 9.444, 10.248], [9.045, 7.416, 9.685], [6.236, 5.725, 10.133], [5.195, 9.805, 15.594], [9.647, 8.794, 10.28], [5.497, 3.586, 12.16], [1.452, 8.335, 6.781], [1.031, 9.946, 8.781], [2.388, 6.979, 10.485], [2.411, 2.384, 10.641], [5.306, 8.948, 6.299], [1.523, 5.84, 11.167], [6.833, 4.562, 12.232], [5.923, 6.235, 5.657], [10.247, 4.506, 8.967], [1.723, 9.815, 7.36], [6.281, 4.722, 6.228], [6.855, 5.044, 7.718], [4.933, 3.802, 6.3], [8.547, 2.899, 7.636], [9.44, 5.187, 6.563], [0.447, 2.175, 8.23], [0.943, 2.064, 6.66], [4.836, 10.209, 7.257], [1.517, 1.526, 11.655], [9.402, 2.861, 11.992], [7.84, 4.1, 16.424], [2.113, 9.142, 20.344], [0.484, 6.424, 24.348], [0.479, 8.866, 24.41], [9.234, 2.478, 23.987], [2.23, 6.473, 22.389], [3.98, 6.423, 24.346], [2.231, 1.226, 22.405], [2.23, 7.719, 23.978], [6.775, 2.988, 17.82], [6.066, 6.672, 16.167], [9.23, 9.198, 22.596], [2.786, 1.964, 17.632], [5.733, 2.478, 23.987], [3.901, 10.359, 20.821], [5.69, 0.18, 19.978], [0.339, 10.158, 20.876], [2.161, 6.031, 19.823], [5.728, 6.477, 22.389], [0.605, 9.093, 16.901], [0.483, 5.06, 22.871], [2.231, 3.944, 22.59], [7.482, 8.866, 24.411], [0.481, 3.622, 24.406], [7.578, 0.017, 20.661], [9.231, 7.722, 23.98], [0.41, 2.298, 20.217], [3.886, 5.055, 20.659], [6.007, 7.267, 18.906], [9.42, 5.414, 18.679], [0.626, 5.339, 15.456], [9.433, 6.617, 20.297], [3.981, 10.312, 22.887], [3.394, 7.672, 19.777], [9.234, 6.474, 22.392], [4.47, 1.008, 16.895], [7.482, 10.314, 22.89], [5.733, 3.948, 22.592], [7.482, 1.18, 24.364], [2.232, 2.475, 23.988], [0.481, 10.312, 22.888], [9.235, 3.944, 22.588], [7.484, 5.06, 22.869], [0.484, 1.178, 24.364], [3.979, 8.864, 24.408], [1.248, 0.539, 17.26], [3.982, 1.178, 24.363], [1.94, 7.743, 14.686], [5.263, 9.969, 18.249], [1.899, 4.166, 18.896], [3.707, 1.521, 15.024], [5.732, 9.202, 22.6], [7.485, 3.623, 24.402], [5.732, 1.23, 22.405], [5.73, 7.72, 23.978], [0.775, 7.595, 20.059], [9.185, 9.023, 17.471], [9.828, 0.293, 18.297], [3.981, 5.06, 22.871], [2.23, 9.198, 22.597], [5.389, 1.9, 19.119], [9.232, 1.224, 22.406], [0.42, 5.155, 20.738], [7.479, 6.425, 24.342], [2.045, 10.56, 19.055], [9.396, 0.929, 20.181], [1.187, 0.832, 15.178], [2.168, 6.458, 17.725], [3.98, 3.621, 24.404], [10.3, 3.65, 18.881], [5.734, 5.907, 20.197], [0.929, 7.13, 16.266], [9.405, 7.222, 16.535], [6.305, 4.655, 18.73], [8.484, 2.551, 19.069], [7.04, 10.563, 13.885], [3.561, 5.46, 15.427], [2.548, 4.064, 16.715], [2.268, 5.515, 13.372], [5.645, 4.772, 15.046], [8.612, 7.975, 19.051], [2.77, 2.28, 20.117], [6.029, 2.242, 12.911], [7.61, 5.609, 20.806], [3.055, 9.619, 14.438], [9.812, 3.722, 15.201], [0.263, 2.855, 17.099], [7.63, 6.237, 17.544], [4.953, 3.247, 16.791], [2.998, 10.005, 16.667], [1.76, 3.326, 14.56], [4.442, 7.919, 17.285]]}, "run_times": ["melt and quench of 2 cells with the learned potential PET-MAD, 64 runs (164 atoms): 2,555 to 6,030 s each on 4 vCPUs (AMD EPYC, Intel Xeon).", "r²SCAN relaxation, 128 runs (164 atoms): 91 to 1,056 s each on 16 vCPUs (AMD EPYC, Intel Xeon).", "HSE06 single point, 4 runs (164 atoms): 394 to 1,043 s each on 16 vCPUs (AMD EPYC, Intel Xeon)."]}